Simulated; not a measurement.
{"material": "amorphous SiO₂/largely crystalline HfO₂ with an oxide layer of 75% C and 25% La", "family": "dipole layers between amorphous silica and largely crystalline hafnia", "design": {"dopant": "La", "codopant": "C", "share": 75}, "added_cations_1e14_per_cm2": {"C": 5.44, "La": 1.81}, "method": "Learned potentials made this structure. NEP89 quenched the two films, and PET-MAD relaxed them, and then, with every mass set to 25 u, melted the middle of the stack at 5000 K, held it at 3200 K for 4.5 ps, cooled it to 1400 K in 9 ps and then to 100 K, and relaxed it. r²SCAN at 500 eV (PAW, Γ point, dipole correction) then relaxed it for up to 12 steps, towards 0.12 eV/Å. Atoms tagged 0 stayed where the potentials put them, and those tagged 2 moved as one body. The undoped stacks' and crystalline oxides' values were calculated beforehand in the DFT code, with the same PAW files. A threshold shift is the vacuum step of a blank, which is the same stack with a layer of HfO₂, less this stack's. In trials with C alone, no chain of bonds joined the silica to the hafnia in 12 of 16 cells. The shift of such a cell is that of two separate faces with the oxide between them, and not of a bonded gate stack. About half of the carbon was free CO₂.", "check_against_measurements": "This method missed its check: for six elements, differences between mean shifts were 0.32 V off, where 0.25 was allowed and predicting no change gives 0.44. That supports a large change's direction, and not its size. The other quantities are unchecked.", "limits": "There is no silicon channel, gate metal or fixed charge, and the layer was put at the interface by hand. The potentials have no explicit long-range electrostatics. PET-MAD's energies favour large dipoles more than r²SCAN's do, so it probably exaggerates differences between layers. The slab's free faces can set its gap. The melt's height is fixed by an assumed volume for each oxide, which the added thickness mostly repeats.", "note": "This is one small glass. Its step scatters from glass to glass by 0.6 to 1.2 V, depending on the layer, so only the mean of many is a prediction. A state's shares are as the DFT code divides it among the atoms, and another division would give other shares.", "zero_of_the_shifts": "The blank only adds HfO₂ to HfO₂, which should shift nothing, yet its vacuum step lies 0.26 ± 0.05 V from that of the stack with no layer, for an unknown cause. So the zero of these shifts is unsure by about that much, and those from the blank were mostly more negative than the measured ones.", "r2SCAN": {"vacuum_step_hafnia_less_silica_eV": 0.651, "slab_gap_eV": 3.579, "highest_filled_state_shares": {"O": 0.95, "Si": 0.0, "Hf": 0.05, "La": 0.0, "C": 0.0}, "lowest_empty_state_shares": {"O": 0.69, "Si": 0.29, "Hf": 0.0, "La": 0.01, "C": 0.01}, "threshold_shift_V": -2.151, "largest_force_left_eV_per_angstrom": 0.128, "dopants": {"C": {"effective_coordination_number": 2.46, "oxygen_bond_angstrom": 1.22, "share_of_its_oxygens_on_Si": 0.13, "share_of_its_oxygens_on_Hf": 0.27}, "La": {"effective_coordination_number": 5.41, "oxygen_bond_angstrom": 2.42, "share_of_its_oxygens_on_Si": 0.25, "share_of_its_oxygens_on_Hf": 0.33}}, "Si_O_Si_bridges": 46, "oxygens_on_one_Si": 4, "O_O_bonds": 0}, "structure_from_the_learned_potentials": {"cell_angstrom": [10.5, 10.5, 30.0], "elements": "O Si O O O O Si O O O Si O O O Si O O Si O Si O Si O O O Si O Si Si O Si Si O O O O Si O O O O O Si O O O O O Si Si Si Si O O O O O O O O Si O O Si Si Si O O Si O Si O O Hf O Hf Hf Hf Hf O Hf O Hf Hf O O Hf O Hf O Hf O Hf O O Hf O O O Hf O Hf O O O O O O O O O O Hf O O O O O O O O O O O Hf Hf Hf O Hf O O Hf O O O O Hf O Hf O Hf O O O O O O La C C O O O O C O La C C O O O O O C O O", "tags": "01010000100110100100010101110100001000111101111011010101101111101001001111221122122112121211222211111221222112212122211112221221111212111222212111111111111111111111111", "positions_angstrom": [[2.121, 7.28, 5.159], [6.234, 8.575, 9.898], [10.264, 1.556, 7.894], [6.284, 4.06, 13.109], [2.691, 8.242, 7.648], [8.355, 8.876, 6.713], [4.831, 10.38, 6.042], [0.05, 10.174, 5.933], [3.615, 7.901, 12.114], [6.27, 8.581, 8.281], [0.687, 0.964, 6.67], [3.662, 10.458, 12.383], [1.104, 2.129, 9.94], [10.127, 7.461, 5.53], [0.604, 8.604, 11.066], [0.096, 8.623, 7.946], [5.405, 4.219, 6.309], [5.322, 5.545, 10.109], [1.073, 3.748, 7.499], [0.381, 2.865, 8.653], [3.674, 9.359, 5.464], [0.054, 1.046, 10.603], [3.021, 3.514, 5.636], [8.832, 6.067, 10.313], [0.8, 4.905, 5.175], [6.423, 5.644, 13.488], [7.508, 6.62, 12.521], [6.142, 3.097, 11.808], [0.868, 6.426, 5.742], [6.185, 4.236, 10.603], [1.425, 3.586, 5.923], [3.498, 0.993, 8.265], [4.831, 1.484, 5.568], [4.603, 10.494, 7.635], [7.744, 8.551, 10.511], [6.742, 6.724, 6.552], [9.913, 8.779, 6.483], [4.023, 2.496, 7.867], [3.416, 0.736, 9.842], [1.424, 9.005, 12.381], [0.318, 10.009, 10.31], [9.053, 1.586, 10.151], [6.857, 8.356, 6.795], [3.905, 5.469, 10.918], [2.227, 5.759, 12.915], [9.953, 4.044, 9.269], [5.767, 7.088, 10.429], [1.055, 6.288, 7.361], [2.937, 9.118, 12.991], [8.858, 2.239, 11.644], [1.317, 7.613, 8.251], [9.768, 4.802, 10.651], [0.813, 2.128, 5.52], [0.78, 5.218, 11.286], [2.126, 0.716, 7.413], [7.347, 2.017, 12.078], [4.963, 2.02, 11.489], [6.137, 9.443, 5.799], [9.787, 7.92, 11.8], [1.279, 7.618, 9.913], [3.67, 6.319, 12.283], [10.197, 1.426, 12.201], [9.339, 1.602, 14.986], [5.452, 5.758, 6.922], [8.374, 7.283, 11.278], [3.242, 7.932, 6.131], [4.287, 6.706, 6.315], [5.5, 9.869, 10.553], [4.372, 2.923, 6.324], [5.309, 5.519, 8.529], [4.439, 0.511, 11.087], [9.092, 3.838, 11.744], [4.415, 4.559, 21.165], [7.889, 5.733, 19.592], [2.614, 3.381, 22.82], [4.365, 4.795, 23.306], [4.413, 5.794, 19.534], [9.676, 2.997, 20.682], [4.364, 10.042, 23.319], [6.119, 5.907, 23.026], [6.148, 8.346, 20.715], [9.613, 3.378, 22.824], [0.864, 4.793, 23.306], [2.652, 8.36, 20.671], [9.648, 1.402, 19.243], [2.614, 0.655, 23.023], [9.614, 8.293, 20.671], [4.363, 8.669, 24.791], [1.044, 0.543, 19.243], [7.86, 3.42, 24.779], [4.424, 0.552, 19.643], [6.134, 4.498, 19.181], [9.615, 2.127, 24.408], [2.614, 8.629, 22.836], [4.361, 3.423, 24.777], [0.866, 10.041, 23.319], [8.96, 9.307, 18.88], [7.924, 9.784, 21.148], [0.954, 2.008, 20.862], [0.882, 5.715, 19.488], [6.181, 6.948, 19.187], [7.866, 4.793, 23.309], [0.864, 6.227, 24.837], [6.042, 9.743, 19.301], [4.365, 0.984, 24.836], [6.112, 3.383, 22.822], [6.112, 8.63, 22.836], [0.889, 4.506, 21.164], [7.824, 4.543, 21.192], [0.865, 0.983, 24.838], [0.867, 3.422, 24.777], [9.624, 6.849, 19.209], [2.615, 7.374, 24.415], [2.689, 4.524, 19.248], [7.87, 6.227, 24.84], [9.614, 0.65, 23.028], [6.117, 0.656, 23.026], [0.904, 7.222, 20.924], [6.06, 1.727, 19.129], [4.384, 2.016, 21.041], [0.79, 9.738, 20.846], [9.616, 5.905, 23.022], [9.613, 8.627, 22.835], [4.364, 6.228, 24.835], [6.121, 3.153, 20.684], [7.863, 10.041, 23.321], [6.115, 2.131, 24.407], [9.604, 4.385, 19.254], [2.639, 3.128, 20.688], [7.846, 2.037, 20.914], [9.698, 5.634, 16.254], [2.615, 2.132, 24.405], [4.337, 9.778, 21.235], [2.613, 5.907, 23.021], [2.908, 9.661, 19.114], [2.693, 7.042, 19.084], [7.748, 0.554, 19.479], [7.865, 0.982, 24.841], [9.616, 7.373, 24.415], [0.865, 8.668, 24.791], [6.116, 7.376, 24.417], [4.383, 7.244, 20.975], [7.86, 8.667, 24.793], [7.892, 7.213, 21.025], [4.242, 3.883, 15.7], [0.892, 10.157, 17.47], [0.639, 7.238, 15.726], [8.92, 7.251, 14.724], [8.541, 9.361, 17.602], [5.84, 9.242, 15.599], [7.043, 5.942, 14.905], [1.134, 5.849, 17.364], [2.97, 9.019, 14.569], [2.745, 1.692, 19.094], [9.451, 0.494, 14.703], [6.558, 9.097, 14.7], [2.289, 8.632, 16.848], [0.304, 6.197, 16.462], [0.97, 5.569, 12.555], [7.956, 10.457, 17.332], [0.052, 5.703, 13.343], [8.668, 8.393, 16.831], [4.87, 6.111, 13.341], [5.118, 9.375, 16.493], [4.306, 4.798, 16.388], [4.358, 5.737, 17.084], [9.556, 9.875, 14.388]]}, "structure_after_r2SCAN": {"cell_angstrom": [10.5, 10.5, 30.0], "elements": "O Si O O O O Si O O O Si O O O Si O O Si O Si O Si O O O Si O Si Si O Si Si O O O O Si O O O O O Si O O O O O Si Si Si Si O O O O O O O O Si O O Si Si Si O O Si O Si O O Hf O Hf Hf Hf Hf O Hf O Hf Hf O O Hf O Hf O Hf O Hf O O Hf O O O Hf O Hf O O O O O O O O O O Hf O O O O O O O O O O O Hf Hf Hf O Hf O O Hf O O O O Hf O Hf O Hf O O O O O O La C C O O O O C O La C C O O O O O C O O", "tags": "01010000100110100100010101110100001000111101111011010101101111101001001111221122122112121211222211111221222112212122211112221221111212111222212111111111111111111111111", "positions_angstrom": [[2.121, 7.28, 5.159], [6.323, 8.552, 9.898], [10.264, 1.556, 7.894], [6.328, 4.124, 13.016], [2.691, 8.242, 7.648], [8.355, 8.876, 6.713], [4.831, 10.38, 6.042], [0.05, 10.174, 5.933], [3.748, 7.854, 11.957], [6.27, 8.581, 8.281], [0.687, 0.964, 6.67], [3.779, 10.445, 12.335], [1.159, 2.141, 9.911], [10.127, 7.461, 5.53], [0.71, 8.615, 11.097], [0.096, 8.623, 7.946], [5.405, 4.219, 6.309], [5.468, 5.501, 10.103], [1.073, 3.748, 7.499], [0.381, 2.865, 8.653], [3.674, 9.359, 5.464], [0.152, 1.06, 10.644], [3.021, 3.514, 5.636], [8.986, 6.1, 10.362], [0.8, 4.905, 5.175], [6.562, 5.677, 13.494], [7.608, 6.654, 12.521], [6.26, 3.103, 11.767], [0.868, 6.426, 5.742], [6.37, 4.186, 10.506], [1.425, 3.586, 5.923], [3.498, 0.993, 8.265], [4.831, 1.484, 5.568], [4.603, 10.494, 7.635], [7.843, 8.545, 10.477], [6.742, 6.724, 6.552], [9.913, 8.779, 6.483], [4.023, 2.496, 7.867], [3.47, 0.735, 9.839], [1.593, 8.954, 12.381], [0.455, 10.033, 10.347], [9.14, 1.581, 10.207], [6.857, 8.356, 6.795], [4.111, 5.369, 10.991], [2.381, 5.735, 12.89], [9.976, 4.041, 9.288], [5.908, 7.045, 10.408], [1.055, 6.288, 7.361], [3.14, 9.054, 12.92], [8.967, 2.25, 11.704], [1.317, 7.613, 8.251], [9.883, 4.808, 10.681], [0.813, 2.128, 5.52], [0.941, 5.164, 11.249], [2.126, 0.716, 7.413], [7.457, 2.042, 12.143], [5.102, 2.01, 11.416], [6.137, 9.443, 5.799], [9.876, 7.99, 11.835], [1.305, 7.618, 9.904], [3.836, 6.298, 12.296], [10.32, 1.452, 12.237], [10.408, 1.504, 15.325], [5.452, 5.758, 6.922], [8.485, 7.317, 11.308], [3.242, 7.932, 6.131], [4.287, 6.706, 6.315], [5.592, 9.859, 10.52], [4.372, 2.923, 6.324], [5.309, 5.519, 8.529], [4.543, 0.51, 11.048], [9.209, 3.85, 11.78], [5.159, 4.524, 20.969], [8.629, 5.716, 19.395], [3.367, 3.346, 22.632], [5.118, 4.76, 23.118], [5.155, 5.772, 19.363], [10.419, 2.969, 20.508], [5.117, 10.008, 23.132], [6.872, 5.872, 22.838], [6.883, 8.325, 20.531], [10.366, 3.343, 22.636], [1.617, 4.758, 23.118], [3.381, 8.336, 20.498], [10.379, 1.379, 19.071], [3.367, 0.62, 22.836], [10.346, 8.26, 20.507], [5.116, 8.634, 24.604], [1.788, 0.527, 19.083], [8.613, 3.385, 24.591], [5.157, 0.532, 19.455], [6.871, 4.479, 18.989], [10.368, 2.092, 24.22], [3.366, 8.594, 22.648], [5.114, 3.388, 24.589], [1.618, 10.006, 23.132], [9.582, 9.248, 18.702], [8.672, 9.757, 20.968], [1.701, 1.971, 20.686], [1.615, 5.68, 19.321], [6.908, 6.932, 19.004], [8.619, 4.758, 23.122], [1.617, 6.192, 24.649], [6.778, 9.726, 19.123], [5.118, 0.949, 24.649], [6.864, 3.348, 22.634], [6.865, 8.596, 22.649], [1.639, 4.466, 20.976], [8.571, 4.515, 20.988], [1.618, 0.948, 24.65], [1.62, 3.387, 24.589], [10.379, 6.839, 19.026], [3.368, 7.339, 24.228], [3.424, 4.505, 19.055], [8.623, 6.192, 24.652], [10.367, 0.615, 22.841], [6.869, 0.621, 22.838], [1.65, 7.183, 20.752], [6.802, 1.714, 18.952], [5.124, 1.981, 20.853], [1.514, 9.705, 20.664], [10.369, 5.87, 22.834], [10.366, 8.592, 22.647], [5.117, 6.194, 24.648], [6.861, 3.133, 20.5], [8.616, 10.006, 23.134], [6.868, 2.096, 24.219], [10.362, 4.359, 19.079], [3.383, 3.1, 20.501], [8.584, 2.013, 20.755], [10.202, 5.54, 16.228], [3.368, 2.097, 24.218], [5.07, 9.745, 21.035], [3.366, 5.873, 22.833], [3.598, 9.65, 18.935], [3.404, 7.022, 18.877], [8.486, 0.558, 19.326], [8.618, 0.947, 24.654], [10.369, 7.339, 24.228], [1.618, 8.634, 24.604], [6.869, 7.341, 24.229], [5.107, 7.217, 20.777], [8.613, 8.632, 24.605], [8.63, 7.182, 20.83], [5.068, 3.577, 15.859], [1.51, 10.08, 17.35], [0.965, 7.256, 15.627], [9.19, 7.16, 14.814], [9.033, 9.282, 17.502], [6.261, 9.256, 15.526], [7.249, 5.86, 14.892], [1.739, 5.871, 17.146], [3.338, 8.874, 14.462], [3.483, 1.685, 18.896], [10.265, 0.403, 15.022], [6.961, 9.09, 14.613], [2.822, 8.477, 16.798], [0.786, 6.18, 16.349], [1.134, 5.549, 12.514], [8.605, 10.424, 17.154], [0.199, 5.712, 13.275], [8.874, 8.231, 16.828], [5.008, 6.19, 13.4], [5.544, 9.414, 16.422], [5.078, 4.59, 16.403], [5.062, 5.636, 16.936], [10.116, 9.804, 14.646]]}, "run_times": ["melt and quench of 2 cells with the learned potential PET-MAD, 64 runs (167 atoms): 2,798 to 6,594 s each on 4 vCPUs (AMD EPYC, Intel Xeon).", "r²SCAN relaxation, 121 runs (167 atoms): 194 to 1,022 s each on 16 vCPUs (AMD EPYC, Intel Xeon).", "HSE06 single point, 4 runs (167 atoms): 457 to 934 s each on 16 vCPUs (AMD EPYC, Intel Xeon)."]}